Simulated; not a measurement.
{"series": "Interstitials at interface 1, in a stack of amorphous SiO₂ between Pt(111) electrodes, by the element", "what_changes": "the element", "about": "These values are gathered from the members' own records, and the series may have further members that aren't given here. A pair of members is compared in the methods that have both. The methods disagree on it if two put it in opposite orders, each by more than any stated margin, and it's otherwise too close to tell if one is within that margin. Signs are counted likewise. A percentage is null where the mean size is within the margin. Agreement between methods doesn't show that they're right.", "quantities": [{"quantity": "the formation energy at the electrode's Fermi level, with atoms from their elements, in eV", "methods_and_checks": ["Plane-wave PAW DFT, with waves that fade out about a cutoff of 510 eV and end at 561, a shifted 2×2×1 k-mesh and 0.2 eV of Gaussian smearing, extrapolated to none. The meta-GGA r²SCAN relaxed all the atoms, and so did the screened hybrid HSE06 for a defect that was put over 3.5 Å into the oxide. The other values, with the meta-GGA LAK's and the GGA PBEsol's, are single points on r²SCAN's structures. Each functional's last run had a search for lower electronic states, and a free spin unless a note says otherwise. A hybrid gives the oxide the widest gap of these, and is the least suited to the metal. Against 10 measured barriers for electrons, in stacks with stoichiometric interfaces, HSE06 was 1.34 eV off on average (42% of their size), mostly too low. That failed our check, as it did no better between like cases than predicting no change. Against 8 measured barriers for electrons, in stacks with oxidised interfaces, HSE06 was 0.80 eV off on average (25% of their size), mostly too low. That failed our check, as it did no better between like cases than predicting no change. A defect's shift of the barrier had the measured sign in 9 of 9 cases in HSE06, as a median over sites, though 7 of those medians were under 0.1 eV. No formation energy or size of a shift was checked. The cell is neutral, so any charge on the defect comes from the electrodes, whose Fermi level sets it. Every value is for this cell's 9.9 × 10¹³ defects per cm², with no correction to a lone defect. Inside the oxide that density favours smaller charges, lowers a positive defect's levels and raises a negative one's. No value has vibrations or temperature. "], "members": [{"member": "H, 1.7 Å from the electrode's outer plane at interface 1", "note": "With a free spin HSE06 makes a false magnet of this electrode (0.54 μB on its average atom), so its values here have no spin. With a free spin LAK makes a false magnet of this electrode (0.50 μB on its average atom), so its values here have no spin.", "HSE06": -0.68, "LAK": -0.6, "r²SCAN": -0.59, "PBEsol": -0.61}, {"member": "O, 2.0 Å from the electrode's outer plane at interface 1", "note": "With a free spin HSE06 makes a false magnet of this electrode (0.54 μB on its average atom), so its values here have no spin. With a free spin LAK makes a false magnet of this electrode (0.50 μB on its average atom), so its values here have no spin.", "HSE06": -1.41, "LAK": -1.59, "r²SCAN": -1.69, "PBEsol": -1.66}], "agreement": {"margin": 0.05, "all methods": {"on_each_member's_sign": {"agree": 2, "disagree": 0}, "on_each_pair's_order": {"agree": 1, "disagree": 0}}, "LAK against HSE06": {"on_each_member's_sign": {"agree": 2, "disagree": 0}, "on_each_pair's_order": {"agree": 1, "disagree": 0}, "mean_difference": -0.05, "mean_absolute_difference_as_percent_of_the_mean_size": 12.4, "mean_absolute_difference_in_changes_between_members_as_percent_of_their_mean_size": 35.6}, "r²SCAN against HSE06": {"on_each_member's_sign": {"agree": 2, "disagree": 0}, "on_each_pair's_order": {"agree": 1, "disagree": 0}, "mean_difference": -0.095, "mean_absolute_difference_as_percent_of_the_mean_size": 17.7, "mean_absolute_difference_in_changes_between_members_as_percent_of_their_mean_size": 50.7}, "PBEsol against HSE06": {"on_each_member's_sign": {"agree": 2, "disagree": 0}, "on_each_pair's_order": {"agree": 1, "disagree": 0}, "mean_difference": -0.09, "mean_absolute_difference_as_percent_of_the_mean_size": 15.3, "mean_absolute_difference_in_changes_between_members_as_percent_of_their_mean_size": 43.8}}}, {"quantity": "the shift of the electron barrier at the nearer interface, in eV", "methods_and_checks": ["Plane-wave PAW DFT, with waves that fade out about a cutoff of 510 eV and end at 561, a shifted 2×2×1 k-mesh and 0.2 eV of Gaussian smearing, extrapolated to none. The meta-GGA r²SCAN relaxed all the atoms, and so did the screened hybrid HSE06 for a defect that was put over 3.5 Å into the oxide. The other values, with the meta-GGA LAK's and the GGA PBEsol's, are single points on r²SCAN's structures. Each functional's last run had a search for lower electronic states, and a free spin unless a note says otherwise. A hybrid gives the oxide the widest gap of these, and is the least suited to the metal. Against 10 measured barriers for electrons, in stacks with stoichiometric interfaces, HSE06 was 1.34 eV off on average (42% of their size), mostly too low. That failed our check, as it did no better between like cases than predicting no change. Against 8 measured barriers for electrons, in stacks with oxidised interfaces, HSE06 was 0.80 eV off on average (25% of their size), mostly too low. That failed our check, as it did no better between like cases than predicting no change. A defect's shift of the barrier had the measured sign in 9 of 9 cases in HSE06, as a median over sites, though 7 of those medians were under 0.1 eV. No formation energy or size of a shift was checked. The cell is neutral, so any charge on the defect comes from the electrodes, whose Fermi level sets it. Every value is for this cell's 9.9 × 10¹³ defects per cm², with no correction to a lone defect. Inside the oxide that density favours smaller charges, lowers a positive defect's levels and raises a negative one's. No value has vibrations or temperature. "], "members": [{"member": "H, 1.7 Å from the electrode's outer plane at interface 1", "note": "With a free spin HSE06 makes a false magnet of this electrode (0.54 μB on its average atom), so its values here have no spin. With a free spin LAK makes a false magnet of this electrode (0.50 μB on its average atom), so its values here have no spin.", "HSE06": -0.02, "LAK": -0.02, "r²SCAN": -0.02, "PBEsol": -0.03}, {"member": "O, 2.0 Å from the electrode's outer plane at interface 1", "note": "With a free spin HSE06 makes a false magnet of this electrode (0.54 μB on its average atom), so its values here have no spin. With a free spin LAK makes a false magnet of this electrode (0.50 μB on its average atom), so its values here have no spin.", "HSE06": 0.35, "LAK": 0.33, "r²SCAN": 0.32, "PBEsol": 0.3}], "agreement": {"margin": 0.02, "all methods": {"on_each_member's_sign": {"agree": 1, "disagree": 0, "too_close_to_tell": 1}, "on_each_pair's_order": {"agree": 1, "disagree": 0}}, "LAK against HSE06": {"on_each_member's_sign": {"agree": 1, "disagree": 0, "too_close_to_tell": 1}, "on_each_pair's_order": {"agree": 1, "disagree": 0}, "mean_difference": -0.01, "mean_absolute_difference_as_percent_of_the_mean_size": 5.4, "mean_absolute_difference_in_changes_between_members_as_percent_of_their_mean_size": 5.4}, "r²SCAN against HSE06": {"on_each_member's_sign": {"agree": 1, "disagree": 0, "too_close_to_tell": 1}, "on_each_pair's_order": {"agree": 1, "disagree": 0}, "mean_difference": -0.015, "mean_absolute_difference_as_percent_of_the_mean_size": 8.1, "mean_absolute_difference_in_changes_between_members_as_percent_of_their_mean_size": 8.1}, "PBEsol against HSE06": {"on_each_member's_sign": {"agree": 1, "disagree": 0, "too_close_to_tell": 1}, "on_each_pair's_order": {"agree": 1, "disagree": 0}, "mean_difference": -0.03, "mean_absolute_difference_as_percent_of_the_mean_size": 16.2, "mean_absolute_difference_in_changes_between_members_as_percent_of_their_mean_size": 10.8}}}]}